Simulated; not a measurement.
{"property": "XPS core-level shifts at a defect", "host": "α-quartz SiO₂", "formula": "SiO2", "space_group": "P3_221", "defect": "an interstitial F", "symbol": "F_i(-1)", "charge": -1, "series": ["Core-level shifts of F in α-quartz SiO₂", "Core-level shifts of the host's atoms around an interstitial guest in α-quartz SiO₂"], "method": "Every value is calculated by DFT, and not measured, in the plane-wave PAW program VASP 6.6.1. The cell has 144 sites, on a lattice from r²SCAN in our DFT code, with one mean-value k-point, a cutoff of 410 eV and the PAW files F, O and Si_GW. The start is the lowest state of this charge in an earlier search of many sites, shapes and spins, in r²SCAN and HSE06. Its relaxation is in the meta-GGA r²SCAN, as a closed shell. That state's bonds, charges and core levels are used to choose at most three atoms, within 5.5 Å of the defect. On that structure, r²SCAN, the screened hybrid HSE06 and the GGA PBEsol give each one's binding energy as the difference of two total energies (ΔSCF), without and with a whole core hole. Its electron leaves the cell, the valence electrons relax, and the atoms and the other core electrons are held. The hole has no spin, and there is no spin–orbit coupling. Such an energy holds a constant of the PAW file, so only its shift is given, from a reference in the same supercell. Our own code aligns each cell with the perfect one by its far atoms' core levels, and takes out the potential of a charged defect's images, as Kumagai and Oba's point charges (Phys. Rev. B 89, 195205) in the crystal's calculated static permittivity. Bader charges are from critic2, with the smooth valence density summed in the whole density's basins, so they can differ from all-electron ones. The warm-ups start from neutral atoms' density, which in a charged cell draws a harmless warning from VASP's mixer (BRMIX).", "definitions": "A positive shift is to a higher binding energy. It's that between two peaks of one sample, with one Fermi level, in the limit of few defects. A defect that moves the Fermi level also moves all the peaks together, which isn't counted. A charged defect's own potential is counted, with no screening by free carriers or by a nearby defect of the other sign. The initial-state part is from the Kohn–Sham core level in the ground state, and the screening part is the rest, which is negative where the electrons screen the hole better than at the reference. The final state is the one that an SCF with a closed shell reached, and there are no satellites, widths or intensities. Few atoms lie beside a dilute defect, so a shift doesn't show that its peak could be seen. A small v is a vacancy.", "lab_check": "This method missed its lab check, whose mark was a mean miss of 25%. On 36 shifts of a host's atom with one or two known bonds changed, r²SCAN's mean miss was 0.63 eV, or 56% of the measured shifts' mean size (59% in HSE06 and 52% in PBEsol). Of the 34 that were measured at 0.3 eV or more, it gave 33 the right sign and 1 almost no shift, but it gave the smaller shift of Si–H in silicon the wrong sign. All are lines of O, C, Si, Ge or As, so no metal's line was checked, and none was measured at a lone defect in a bulk crystal. They are of the same bond at a surface, at an interface or in a film, where its strain, screening and charge differ. Our shift was too large in 13 of the 14 where our defect was charged (mostly O–H), and too small in 15 of the 22 where it was neutral. On 6 shifts between two forms of a guest, mostly in heavily doped or implanted samples, r²SCAN's mean miss was 2.55 eV (89%), with every sign right. Most of that miss is from two shifts in SiO₂ between forms of opposite charge, which it made about 2.5 times too large.", "known_error": "In our tests in r²SCAN, a cell about twice as large moved 35 shifts at 16 charged defects by a mean 0.02 eV (1.5% of their mean size) and at most 0.08, and 12 shifts at 6 neutral ones by a mean 0.04 eV (6%) and at most 0.15, at a deep defect in silicon. A cutoff of 600 eV with harder PAW files for the light elements moved 20 shifts by a mean 0.01 eV (0.7%). Like atoms' core levels in the perfect cells differ by up to 0.04 eV, and mostly by under 0.01, so a shift of under 0.1 eV means little. Searching 61 defects again, with three times the random moves, found a lower state at 7 of their 183 stable charges (4%).", "notes": ["In our tests on a few gas molecules, the frozen core of this PAW file for Si made Si 2p shifts about 10% larger than all-electron ΔSCF's in PySCF with bonds to F or Cl, and about 20% with bonds to O."], "lines": [{"line": "F 1s", "atom": "F1", "which": "the defect's own F", "neighbours_in_r²SCAN": "1 Si at 1.72 Å", "Bader_charge_in_r²SCAN_e": -0.88, "against": "the line of F_O(+1) in the same crystal", "shift_eV": {"r²SCAN": -7.3, "HSE06": -7.36, "PBEsol": -7.09}, "agreement_between_methods": "The three methods agree on the sign. They span 0.27 eV, or 4% of their mean size.", "parts_in_r²SCAN_eV": {"initial_state": -7.2, "screening": -0.1}, "alignment_and_images_included_in_r²SCAN_eV": -1.42, "reference_sites_in_r²SCAN": [{"neighbours": "2 Si at 1.74 to 1.77 Å", "Bader_charge_e": -0.88}]}, {"line": "Si 2p", "atom": "Si2", "which": "the Si whose bonds the defect changes most, or one of several such, which is on or near a site of its own, 1.7 Å from the nearest part of the defect", "neighbours_in_r²SCAN": "4 O at 1.65 to 1.73 Å and 1 F at 1.72 Å", "Bader_charge_in_r²SCAN_e": 3.26, "against": "the line of Si in the perfect crystal", "shift_eV": {"r²SCAN": -1.36, "HSE06": -1.39, "PBEsol": -1.38}, "agreement_between_methods": "The three methods agree on the sign. They span 0.03 eV, or 2% of their mean size.", "parts_in_r²SCAN_eV": {"initial_state": -1.26, "screening": -0.1}, "alignment_and_images_included_in_r²SCAN_eV": -0.68, "reference_sites_in_r²SCAN": [{"neighbours": "4 O at 1.61 to 1.62 Å", "Bader_charge_e": 3.23}]}, {"line": "O 1s", "atom": "O16", "which": "of the O at and around the defect, the one with the largest initial-state shift, which is on or near a site of its own, 3.4 Å from the nearest part of the defect", "neighbours_in_r²SCAN": "2 Si at 1.58 to 1.73 Å", "Bader_charge_in_r²SCAN_e": -1.6, "against": "the line of O in the perfect crystal", "shift_eV": {"r²SCAN": -2.3, "HSE06": -2.3, "PBEsol": -2.2}, "agreement_between_methods": "The three methods agree on the sign. They span 0.10 eV, or 4% of their mean size.", "parts_in_r²SCAN_eV": {"initial_state": -2.14, "screening": -0.16}, "alignment_and_images_included_in_r²SCAN_eV": -0.65, "reference_sites_in_r²SCAN": [{"neighbours": "2 Si at 1.61 to 1.62 Å", "Bader_charge_e": -1.62}]}], "structure_in_r²SCAN": {"shape": "One F lies between the sites, with 1 Si at 1.72 Å.", "largest_force_eV_per_Å": 0.02, "triplet_above_the_closed_shell_at_this_structure_and_k_point_eV": 6.46, "nearest_and_most_shifted_atoms": {"columns": "atom, x, y and z (Å from the defect's middle), Bader charge (e), and initial-state shift (eV; F 1s, O 1s and Si 2p) from its own site in the perfect crystal, or for one of the defect's own atoms from its reference", "rows": ["F1 0.000 0.000 0.000 -0.88 -7.20", "Si2 -0.254 1.574 -0.647 +3.26 -1.26", "O3 -1.489 1.680 0.437 -1.61 -1.82", "O4 -0.193 0.860 -2.164 -1.60 -1.64", "O5 1.194 2.100 -0.037 -1.61 -1.58", "O6 1.721 -1.030 -1.648 -1.61 -1.02", "O7 1.785 0.216 1.885 -1.61 -1.02", "O8 -1.426 -2.247 -0.061 -1.61 -0.89", "O9 -0.217 -1.564 2.254 -1.61 -0.82", "Si10 0.662 -0.386 -2.690 +3.22 -1.10", "Si11 -0.324 -2.629 1.044 +3.24 -0.73", "Si12 2.163 1.598 1.134 +3.22 -1.08", "Si13 0.697 -0.401 2.898 +3.23 -0.77", "O14 1.097 -2.808 0.316 -1.62 -0.79", "Si15 2.113 -2.362 -0.853 +3.23 -0.77", "O16 -0.674 3.099 -1.356 -1.60 -2.14", "Si17 -2.916 1.717 1.074 +3.23 -1.16", "Si18 -1.652 3.719 -2.435 +3.22 -1.20"]}, "references": {"F_O(+1)": "One F lies on a 2-fold site of O, with 2 Si at 1.74 to 1.77 Å."}, "primitive_cell_Å": ["4.9192 0.0000 0.0000", "-2.4596 4.2602 0.0000", "0.0000 0.0000 5.4160"], "supercell_matrix": [[-2, 1, 0], [-2, -3, 0], [2, 1, 2]], "nearest_image_Å": 13}, "run_times": ["r²SCAN relaxation in VASP, with core levels and a triplet's single point, 2 runs (144 to 145 atoms): 1,418 to 2,356 s each on 16 vCPUs (AMD EPYC, Intel Xeon).", "r²SCAN relaxation of the perfect cell in VASP, with core levels and Bader charges (144 atoms): 271 s on 16 vCPUs (Intel Xeon).", "r²SCAN single point in VASP, and its Bader charges in critic2, 3 runs (144 to 145 atoms): 191 to 257 s each on 16 vCPUs (AMD EPYC).", "r²SCAN single points without a core hole and with each, in VASP, from a semilocal warm-up, 4 runs (144 to 145 atoms): 193 to 945 s each on 16 vCPUs (AMD EPYC, Intel Xeon).", "HSE06 single point without a core hole, in VASP, from a semilocal warm-up, 3 runs (144 to 145 atoms): 557 to 608 s each on 16 vCPUs (AMD EPYC).", "HSE06 single point with a core hole, in VASP, from a semilocal warm-up, 6 runs (144 to 145 atoms): 451 to 1,044 s each on 16 vCPUs (AMD EPYC, Intel Xeon).", "PBEsol single points without a core hole and with each, in VASP, from a semilocal warm-up, 4 runs (144 to 145 atoms): 118 to 374 s each on 16 vCPUs (AMD EPYC).", "PBEsol single point without a core hole, in VASP, from a semilocal warm-up (144 atoms): 74 s on 16 vCPUs (Intel Xeon)."]}